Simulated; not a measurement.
{"material": "Fm-3m Ca(100) on Fm-3m Fe₃Al(100)", "family": "joints between two conductors", "design": {"substrate": "Fe3Al", "film": "Ca", "fit": 1}, "method": "One abrupt interface between two stoichiometric slabs in vacuum, at 0 K, with the film strained to the substrate. Indices are on the axes of each space group's standard setting. Each crystal was relaxed beforehand in r²SCAN+rVV10 in VASP. The learned potential PET-MAD ranked its faces and endings, and with D3 chose the arrangement, and but for magnetic metals and some other magnets set the film's thinning and inner displacements and each slab's far face, which DFT holds as they are. r²SCAN+rVV10 in our DFT code (PAW, 480 eV, dipole correction) relaxed up to 6 Å on each side of the interface, and the same atoms of each slab alone, for up to three pairs of endings. The values are those of the pair with the highest work of separation less the cost of its two cuts, which is the potential's less what the bare slabs gain in DFT.", "check_against_measurements": {"summary": "The works were compared with published values for 30 pairs. The 6 pairs of solid elements, whose values rest on estimated surface energies, were 0.27 J/m² off (root mean square), but the 24 of a metal on a carbide, nitride or boride, mostly measured as liquid drops and then raised by 28% (the median by which the solid metals' calculated surface energies exceed their liquids' measured surface tensions), were 1.3 J/m² too high on average, and their differences hardly beat predicting none (1.15 against 1.26 J/m²). The work functions of 41 faces, nearly all of elements, were 0.31 eV off, and 0.11 eV too low on average. Works between other compounds, and the distance, are unchecked. About a fifth of the library was added after this comparison: most of its magnets, ordered alloys and semimetals, every crystal of over 24 atoms, and those with Pr, Nd or a noble gas.", "properties": {"work of separation": {"bar": "missed, with an error in a change of 1.18 J/m², against a bar of 0.45 and 1.44 for predicting no change", "least_change_taken_as_resolved": "1.45 J/m²"}, "contact potential": {"bar": "missed, with an error in a change of 0.41 eV, against a bar of 0.30 and 0.82 for predicting no change", "least_change_taken_as_resolved": "0.45 eV"}}}, "warnings": ["r²SCAN often makes a magnetic metal's moments too large, as it may Fe₃Al's.", "Nothing tests how far the two crystals would react in time, or whether this interface could be grown. Other faces, endings or oxygen contents can give very different values."], "substrate": {"formula": "Fe3Al", "space_group": "Fm-3m", "lattice_lengths_A": [5.755, 5.755, 5.755], "face": "(100)", "cells_in_the_ending": 1, "outer_planes_before_relaxing": "Fe₂, FeAl at 1.4 Å, Fe₂ at 2.9 Å", "on_the_relaxed_bare_face": "each element's outermost atom lies at a depth of 0.0 Å for Fe and 1.5 Å for Al", "bare_work_function_eV": 4.05}, "film": {"formula": "Ca", "space_group": "Fm-3m", "lattice_lengths_A": [5.555, 5.555, 5.555], "face": "(100)", "cells_in_the_ending": 1, "outer_planes_before_relaxing": "Ca, Ca at 2.8 Å", "note": "The lattice lengths are the unstrained crystal's, and the bare levels the strained film's.", "bare_work_function_eV": 2.82}, "fit": "1 cell of Ca(100) on 1 of Fe₃Al(100), with [01-1] along [011], in 16.6 Å² and 21 atoms; the film is strained by +3.6% and +3.6% in the plane and −6.9% along its normal", "values": {"work_of_separation_J_per_m2": 1.86, "shortest_distance_across_A": 3.11, "contact_potential_eV": -1.23}, "standard_errors": {}, "definitions": {"work_of_separation_J_per_m2": "The energy to part the interface into two relaxed slabs, with the film still strained.", "shortest_distance_across_A": "The shortest distance between an atom of the substrate and one of the film.", "contact_potential_eV": "The film's work function less the substrate's, on the bare faces that join."}, "search": ["the learned potential PET-MAD, with D3's dispersion, relaxed 32 placings of 2 pairs of endings, and has a work of separation of 2.10 J/m² for this one", "Fe₃Al ends, before relaxing and in one cell of its face, in Fe₂, FeAl at 1.4 Å, Fe₂ at 2.9 Å", "the potential has no spin, and was given Cr in place of Fe", "in the search, magnetic Fe₃Al kept its bulk's structure throughout"], "other_endings": ["in the same DFT with Fe₃Al ending in FeAl, Fe₂ at 1.4 Å, FeAl at 2.9 Å, which ranks 0.34 J/m² behind: contact potential −1.02 eV and work of separation 1.49 J/m², with a bare work function of 3.85 eV for Fe₃Al and Ca–Al nearest across (its joined cell's furthest atom, of Ca, moved 0.13 Å)"], "bonding": "shortest distance across 3.11 Å (Ca–Fe, the film's atom first); contacts within 1.17 times their covalent radii and 0.7 Å of both atoms' shortest: Ca–Fe 24.2 per nm² at 3.11–3.13 Å", "magnetism": ["bulk Fe₃Al is ferromagnetic, with 2.6 µB on Fe and 7.3 µB for each formula unit, which came lowest from 10 collinear starts in VASP's r²SCAN before it was relaxed, by 131 meV for each magnetic atom; longer and non-collinear orders weren't tried, and the real crystal's may differ", "in our DFT code's spheres, which differ from VASP's, its magnetic atoms nearest the interface have 2.9 µB on Fe, against 3.1 µB on Fe at the bare face; inside the slab they have 2.6 µB on Fe", "with spins started as in the bulk, the joined cell has 30.5 µB, and its parts 31.3"], "moments_of_the_structures_atoms_bohr_magnetons": [3.0, -0.1, 2.54, 2.53, 2.61, -0.11, 2.63, 2.63, 2.63, -0.11, 2.6, 2.59, 2.77, -0.12, 2.92, 2.92, -0.0, -0.0, -0.01, -0.01, -0.05], "structure": {"cell_A": [[4.069, 0.0, 0.0], [0.0, 4.069, 0.0], [0.0, 0.0, 36.0]], "symbols": "Fe Al Fe Fe Fe Al Fe Fe Fe Al Fe Fe Fe Al Fe Fe Ca Ca Ca Ca Ca", "substrate_atoms": 16, "positions_from_the_learned_potential_A": [[0.0, 0.0, 6.56], [2.03, 2.03, 6.56], [2.03, -0.0, 8.0], [-0.0, 2.03, 8.0], [2.03, 2.03, 9.43], [0.0, -0.0, 9.43], [-0.0, 2.03, 10.87], [2.03, -0.0, 10.87], [0.0, 0.0, 12.31], [2.03, 2.03, 12.31], [2.03, -0.0, 13.75], [0.0, 2.03, 13.75], [2.03, 2.03, 15.19], [0.0, 0.0, 15.19], [-0.0, 2.03, 16.63], [2.03, -0.0, 16.63], [2.04, 2.03, 29.44], [0.01, 4.07, 26.89], [2.04, 2.04, 24.3], [0.01, 0.0, 21.71], [2.04, 2.04, 18.97]], "relaxed_positions_A": [[0.0, 0.0, 6.56], [2.03, 2.03, 6.56], [2.03, 0.0, 8.0], [0.0, 2.03, 8.0], [2.03, 2.03, 9.43], [0.0, 0.0, 9.43], [0.0, 2.03, 10.87], [2.03, 0.0, 10.87], [-0.0, -0.0, 12.35], [2.04, 2.04, 12.35], [2.03, 0.02, 13.8], [0.02, 2.02, 13.79], [2.07, 2.06, 15.23], [-0.03, -0.04, 15.25], [0.11, 1.96, 16.8], [1.97, 0.11, 16.79], [2.15, 2.13, 29.55], [0.11, 4.17, 27.0], [2.15, 2.14, 24.41], [0.11, 0.11, 21.84], [2.14, 2.14, 19.15]], "largest_force_eV_per_A": 0.082}, "run_times": ["structure search with the learned potential PET-MAD and D3 (21 atoms): 152 s on 16 vCPUs (AMD EPYC).", "r²SCAN+rVV10 relaxation of a slab in our DFT code (21 atoms): 1,979 s on 16 vCPUs (Intel Xeon).", "r²SCAN+rVV10 single point of a slab in our DFT code, 4 runs (16 to 21 atoms): 23 to 460 s each on 16 vCPUs (AMD EPYC, Intel Xeon).", "r²SCAN+rVV10 relaxation of a slab in our DFT code, 3 runs (16 to 21 atoms): 36 to 269 s each on 16 vCPUs (AMD EPYC, Intel Xeon).", "r²SCAN+rVV10 relaxation of a slab in our DFT code (5 atoms): 41 s on 16 vCPUs (Intel Xeon).", "r²SCAN+rVV10 single point of a slab in our DFT code (5 atoms): 15 s on 16 vCPUs (Intel Xeon)."]}